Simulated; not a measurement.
{"formula": "SrNi4SbAs2", "space_group": "P4/mmm", "property": "electric field gradients and quadrupole couplings", "method": {"name": "r²SCAN", "program": "our DFT code", "known_error": "In our tests on 74 crystals, 83 quadrupole couplings of various elements lay typically 10% from the measured ones, and within 25% four times in five, though small ones can be far off."}, "notes": ["The gradients are for atoms at rest. Vzz is the tensor's principal value of largest size. A coupling is the size of eQVzz/h, for the isotope's tabulated quadrupole moment Q (Stone, IAEA, INDC(NDS)-0833, 2021).", "Spin–orbit coupling is left out, which can move the gradients at and beside Sb. In our tests it moved some heavy elements' by next to nothing, and Bi's in Bi₂Se₃ by over half.", "The gradient at Ni is less sure than the known error says. In our repeats of gradients over 0.3 × 10²¹ V/m² that passed our other checks, our DFT code's and VASP's sizes differed by over a quarter at 17 of 48 sites of Ni and 12 of 44 of Ir, against 4% of all others."], "caution": "Some of these results are doubtful; see the notes after them.", "structure": {"cell": {"a": 3.95, "c": 9.06}, "sites": [["Sr", "1a", 0, 0, 0], ["Ni", "4i", 0, 0.5, 0.3243], ["Sb", "1b", 0, 0, 0.5], ["As", "2h", 0.5, 0.5, 0.1929]], "relaxed_in": "r²SCAN", "starting_structure": "a calculated one from the Alexandria database"}, "values": {"sites": {"Sr": {"Vzz_1e21_V_per_m2": -2.11, "asymmetry": 0.0, "isotope": "87Sr", "quadrupole_coupling_size_MHz": 15.6, "highest_NQR_line_MHz": 2.59}, "Ni": {"Vzz_1e21_V_per_m2": -1.5, "asymmetry": 0.86, "isotope": "61Ni", "quadrupole_coupling_size_MHz": 5.87, "highest_NQR_line_MHz": 3.28}, "Sb": {"Vzz_1e21_V_per_m2": 2.39, "asymmetry": 0.0, "isotope": "121Sb", "quadrupole_coupling_size_MHz": 31.4, "highest_NQR_line_MHz": 9.42}, "As": {"Vzz_1e21_V_per_m2": -0.31, "asymmetry": 0.0, "Vzz_axis": "along c", "isotope": "75As", "quadrupole_coupling_size_MHz": 2.3, "highest_NQR_line_MHz": 1.15}}}, "ground_state": {"method": "r²SCAN", "program": "our DFT code", "energy_above_hull_meV_per_atom": 100, "magnetic_order": "none"}, "notes_on_the_results": {"notes": ["At As, a coarser mesh of k-points changes the gradient by 12%.", "By Löwdin's projections, As's p orbital along the axis of Vzz holds 1.32 electrons, and the two across it 1.31 each on average. These counts move charge from anions to cations, so they compare only between sites with like neighbours, and to about 0.03 electron. In our tests an imbalance of under 0.2 electron followed the gradient poorly.", "At Sr, Ni and Sb, a coarser mesh of k-points may change the gradient by up to a quarter, or by 0.04 × 10²¹ V/m² where it is small.", "Where the asymmetry is near 1, Vzz's sign and axis say little."]}, "run_times": {"this_property": ["Our DFT code, r²SCAN single point with electric field gradients (8 atoms, 2,700 k-points): 19 s on 16 vCPUs (Intel Xeon).", "Our DFT code, r²SCAN single point with electric field gradients (8 atoms, 1,280 k-points): 40 s on 4 vCPUs (Intel Xeon).", "Our DFT code, r²SCAN single point (8 atoms, 648 k-points): 44 s on 4 vCPUs (Intel Xeon).", "Together these used 11 vCPU-minutes."]}}